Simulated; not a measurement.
{"formula": "Ti9ZnIn2", "space_group": "P4/mmm", "property": "relaxed structure and formation energy", "method": {"name": "r²SCAN", "program": "dft", "known_error": "On alloys and other crystals with few anions or none in our tests, it missed measured formation enthalpies by 0.05 eV per atom and volumes by 1.5% on average. Its competing phases and elements may have used any of our builds. Put on one zero, their energies agreed within 0.13 meV per atom in nine of ten, but about one magnetic run in fifty ended in another state."}, "notes": ["A learned potential took the relaxation's first steps, and DFT finished it. No distortion of lower symmetry was looked for, except any that an order of spins or orbitals brings, so the crystal may be unstable against one.", "The hull is built from a list of measured and predicted phases of these elements, in the same method. Most of those were relaxed by a learned potential and then loosely by DFT, which in a few left the potential's cell as it was.", "In our tests the cohesive energies of 22 transition metals missed by 0.4 eV per atom on average, and a compound carries its elements' errors in proportion.", "The states at the Fermi level are averaged over about 0.1 eV.", "A label such as Ti1 counts that element's sites, in the structure's order.", "The formation energy is relative to ω-Ti (lower in r²SCAN than its usual form), hcp Zn and tetragonal In.", "Our list of phases has no other structure of this formula, so none was compared.", "r²SCAN can give a metal moments that are too large, or that the real one lacks, and can choose the wrong order."], "values": {"formation_energy_eV_per_atom": -0.159, "energy_above_hull_meV_per_atom": 18, "cohesive_energy_eV_per_atom": 4.19, "band_gap_eV": 0.0, "states_at_fermi_level_per_eV_per_atom": 0.61, "unenhanced_sommerfeld_coefficient_mJ_per_K2_per_mol_of_atoms": 1.44, "density_g_per_cm3": 5.58, "volume_Å3_per_atom": 18.0, "magnetic_order": "ferromagnetic", "kind_of_order_is_decided_in_this_method": true, "net_moment_μB_per_formula_unit": 13.05, "dimensions_of_bonding": 3, "is_polar": false, "nearest_neighbours_Å": {"Ti–Ti": 2.85, "Ti–Zn": 2.85, "Ti–In": 2.95}, "neighbours": {"Ti1": "8 Ti at 2.85 Å and 4 Zn at 2.95 Å [cuboctahedron]", "Ti2": "8 Ti (4 at 2.95 and 4 at 2.99 Å) and 4 In at 2.98 Å [cuboctahedron]", "Ti3": "4 In at 2.95 Å and 8 Ti (4 at 2.97 and 4 at 2.99 Å) [cuboctahedron]", "Ti4": "8 Ti (2 at 2.85, 4 at 2.95 and 2 at 2.97 Å), 2 Zn at 2.85 Å and 2 In at 2.99 Å [cuboctahedron]", "Zn": "12 Ti (8 at 2.85 and 4 at 2.95 Å) [cuboctahedron]", "In": "12 Ti (4 at 2.95, 4 at 2.98 and 4 at 2.99 Å) [cuboctahedron]"}, "lowest_mixture_of_other_formulas": [{"formula": "Ti3In", "space_group": "I4/mmm", "share_of_atoms": 0.667, "formation_energy_eV_per_atom": -0.197, "structure_is_from": "the Materials Project"}, {"formula": "Ti2Zn", "space_group": "I4/mmm", "share_of_atoms": 0.25, "formation_energy_eV_per_atom": -0.18, "structure_is_from": "the Materials Project"}, {"formula": "Ti", "share_of_atoms": 0.083}], "energy_above_that_mixture_meV_per_atom": 18}, "structure": {"cell": {"a": 4.17, "c": 12.421}, "sites": [["Ti", "1a", 0, 0, 0], ["Ti", "2e", 0, 0.5, 0.5], ["Ti", "2g", 0, 0, 0.3269], ["Ti", "4i", 0, 0.5, 0.1563], ["Zn", "1c", 0.5, 0.5, 0], ["In", "2h", 0.5, 0.5, 0.3287]], "relaxed_in": "r²SCAN", "before_relaxation": {"source": "a calculated one from the Alexandria database", "space_group": "P4/mmm", "cell": {"a": 4.12, "c": 12.306}, "sites": [["Ti", "1a", 0, 0, 0], ["Ti", "2e", 0, 0.5, 0.5], ["Ti", "2g", 0, 0, 0.3288], ["Ti", "4i", 0, 0.5, 0.1583], ["Zn", "1c", 0.5, 0.5, 0], ["In", "2h", 0.5, 0.5, 0.329]]}}, "run_times": {"relaxation_and_ground_state": ["The learned potential PET-MAD, first guess at the structure, which DFT may not use (12 atoms): 10 s on 4 vCPUs (AMD EPYC).", "r²SCAN single point, 13 runs (12 atoms): from 10 s (196 k-points, light settings) to 30 s (196 k-points, spin-polarised, light settings) on 4 vCPUs (AMD EPYC), summing to 4.4 min.", "r²SCAN single point, 17 runs (spin-polarised): from 14 s (12 atoms, 196 k-points, light settings) to 56 s (24 atoms, 100 k-points, light settings) on 16 vCPUs, summing to 8.8 min.", "r²SCAN relaxation, 6 runs (spin-polarised): from 11 s (12 atoms, 243 k-points, 5 steps) to 65 s (24 atoms, 100 k-points, 5 steps) on 16 vCPUs (AMD EPYC), summing to 3.5 min.", "r²SCAN single point with band energies (12 atoms, 392 k-points, bands at 121 k-points, spin-polarised): 23 s on 16 vCPUs (AMD EPYC).", "Together these used 3.7 vCPU-hours."]}}